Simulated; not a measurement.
{"formula": "SrAgAl3", "space_group": "Cmcm", "property": "Bader charges", "method": {"name": "r²SCAN, with Bader's analysis of the density", "program": "our DFT code", "known_error": "In our tests on over 100 crystals, our DFT code's and VASP's mean charges of an element differed by 0.01 e in the median, and by about 0.3 e at most, in perchlorates, where our DFT code's match a calculation with all the electrons."}, "notes": ["Sites are numbered by element in the order of the structure's list, and are given only where an element's atoms differ by 0.05 e or more.", "A Bader charge is not an oxidation state: in a salt it's usually smaller, and in an alloy it also counts how the atoms share the space.", "Our own script averages the atoms' charges, and gives any maximum of the density on a bond between two like atoms of a non-metal or metalloid to those atoms.", "Electrons between the atoms, as in an electride, count as an atom's unless the density has a maximum there."], "values": {"mean_charges_e": {"Sr": 1.35, "Ag": -1.79, "Al": 0.15}, "charges_of_unlike_sites_e": {"Al1": -0.33, "Al2": 0.38}, "mean_basin_volumes_Å3": {"Sr": 19.4, "Ag": 31.2, "Al": 19.4}}, "structure": {"cell": {"a": 6.291, "b": 11.361, "c": 6.093}, "sites": [["Sr", "4c", 0, 0.2442, 0.25], ["Ag", "4c", 0, 0.8763, 0.25], ["Al", "4c", 0, 0.6451, 0.25], ["Al", "8e", 0.267, 0, 0]], "relaxed_in": "r²SCAN", "starting_structure": "a calculated one from the Open Quantum Materials Database"}, "ground_state": {"method": "r²SCAN", "program": "our DFT code", "energy_above_hull_meV_per_atom": 0, "magnetic_order": "none"}, "run_times": {"this_property": ["Our DFT code, r²SCAN single point with Bader charges (10 atoms, 384 k-points): 17 s on 16 vCPUs (AMD EPYC)."]}}